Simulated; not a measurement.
{"formula": "TbAuAl", "space_group": "Pnma", "property": "orbital make-up of the electronic states", "method": {"name": "r²SCAN, with Löwdin's projections of the states", "program": "our DFT code", "known_error": "In our tests on 61 crystals, our DFT code and VASP agreed within 0.05 eV on a centre and 1 point on a share nine times in ten, but another choice of orbitals often changes a share by 10 to 60% of itself, and typically moves a centre by 0.1 eV, or by 0.3 for an early metal's d and 0.7 for a metal's p."}, "notes": ["Our DFT code projects the states on free atoms' orbitals, made orthogonal by Löwdin's method, and our own script averages over energy, so counts and shares are approximate.", "A shell's centre is the mean energy of the middle 80% of its filled states, over all its element's atoms, and its marks are the means around their 10% and 90% points. Its count includes its share of the bonds, so a formally empty shell has one too.", "Energies are from the Fermi level, and states are counted down to −12 eV, or −17 for Tb 5d and Al 3p. A shell may have gaps between its marks, so its centre is a mean and needn't be a level. Weight in a distant band can pull a mark far out, and the centre too.", "Densities of states are of both spins, and are converged to about 5%, except beside narrow peaks and in dips. Those at the Fermi level are averaged over about 0.1 eV, so beside a steep edge they take in its tail.", "The rest of the states lies in shells that aren't named, such as most elements' outer s, or in no orbital, as between the atoms. Most metals' empty p shells aren't projected on, so their neighbours' counts and shares take in part of that weight.", "The d shell of Tb is wide enough to take in part of the neighbours' states, so its weight in the filled states and at the Fermi level can be too high.", "These states are calculated without spin–orbit coupling, which would split Au 5d.", "The remaining notes are on the crystal's structure and ground state.", "Tb is calculated as trivalent, with its 4f electrons held in the core, so their moment and levels are left out. Its PAW file is pslibrary's, regenerated with an added f projector that was set by agreement with VASP.", "The ground state's values with spin–orbit coupling are our DFT code's without it, plus the changes that VASP finds in r²SCAN, since our DFT code can't add it with our PAW files that hold 4f electrons in the core."], "caution": "The crystal's structure or ground state is in some doubt; see the notes after the results.", "values": {"filled_shells": {"Tb 5d": {"electrons_per_atom": 2.2, "centre_eV": -2.48, "lower_mark_eV": -6.3, "upper_mark_eV": -0.3}, "Au 5d": {"electrons_per_atom": 9.5, "centre_eV": -5.42, "lower_mark_eV": -6.2, "upper_mark_eV": -4.5}, "Al 3p": {"electrons_per_atom": 2.5, "centre_eV": -2.66, "lower_mark_eV": -6.3, "upper_mark_eV": -0.4}}, "states_at_the_fermi_level_per_eV_per_atom": 0.51, "mean_states_per_eV_per_atom_in_ranges_from_the_fermi_level": {"−1.5 to 0 eV": 0.59, "−0.3 to 0 eV": 0.53, "0 to 0.3 eV": 0.43, "0 to 1.5 eV": 0.53}, "shares_at_the_fermi_level_percent": {"Tb 5d": 52, "Al 3p": 28, "Au 5d": 6, "the rest": 14}, "states_at_the_fermi_level_per_eV_per_atom_of_its_element": {"Tb 5d": 0.79, "Au 5d": 0.086, "Al 3p": 0.43}}, "structure": {"cell": {"a": 7.23, "b": 4.453, "c": 7.749}, "sites": [["Tb", "4c", 0.0082, 0.25, 0.1975], ["Au", "4c", 0.2884, 0.25, 0.9059], ["Al", "4c", 0.1729, 0.25, 0.5787]], "relaxed_in": "r²SCAN", "starting_structure": "a calculated one from the Materials Project"}, "ground_state": {"method": "r²SCAN", "program": "our DFT code", "energy_above_hull_meV_per_atom": 0, "magnetic_order_without_4f_moments": "none"}, "notes_on_the_results": {"notes": ["Within 1.5 eV of the Fermi level the density of states, per eV and atom and averaged over about 0.1 eV, is highest (1.01) at +0.90 eV. It stays above half of that from +0.73 to +1.23 eV. Within 1.5 eV of the Fermi level it is lowest (0.33) at +0.35 eV.", "The remaining notes are on the crystal's structure and ground state.", "Only estimates put some other structures of this formula higher, so one may still be lower. They rest partly on a stored DFT result in VASP's r²SCAN, shifted by a fit to the scale of our DFT code's r²SCAN, and partly on a structure that a learned potential relaxed, and DFT didn't."]}, "run_times": {"this_property": ["Our DFT code, r²SCAN single point with density of states (12 atoms, 200 k-points, 1,215-point k-mesh for the density of states): 26 s on 16 vCPUs (AMD EPYC)."]}}